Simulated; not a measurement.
{"what": "The passage of one Pt atom through monolayer h-BN with a four-atom hole (one B and its three neighbours).", "series": ["Metals through monolayer h-BN with a four-atom hole (one B and its three neighbours) (the metal changes)", "Pt through openings in monolayer h-BN (the opening changes)"], "method": "Plane-wave PAW DFT in our DFT code, with a smooth cutoff about 570 eV, Gaussian smearing of 0.01 eV, a dipole correction and a search for lower electronic states at each minimum and top. Structures, and every value that names no other method, are from r²SCAN+rVV10 on Γ alone, at its own lattice constant. The values of HSE06+rVV10, rev-vdW-DF2, RPBE are single points at those structures, and not their own minima or saddles. HSE06's rVV10 has our DFT code's own fitted damping. RPBE has no dispersion. The periodic cell is neutral, with one guest, and the sheet free-standing, with no substrate, metal film or field. Energies are static, with no zero-point or thermal terms, and with collinear spin and no spin–orbit coupling.", "search": "The learned potential PET-MAD-S 1.6 proposed the structures: it dropped the atom on up to ten spots of each face (or of one, where they're alike) and put it at 16 random places in the sheet, all within 3.1 Å of the defect's middle. The minima and tops given here were then relaxed in r²SCAN+rVV10, with every atom free and the cell fixed, the tops by a climbing elastic band. The atom was also dropped into the widest channel in r²SCAN+rVV10 itself. The path is the lowest over all those hops, which may be joined through copies by symmetry. Hops that looked far lower than the highest weren't climbed. No path was tried on which the atom stays behind in place of one of the sheet's, so a lower route may exist.", "lab_check": "The barriers are unchecked, as we found no measured one for a metal's passage through a known opening. Against related measurements, mostly on supported sheets or bulk crystals, r²SCAN+rVV10 missed two of our marks. Taking a top under the free atom's energy plus 0.3 eV as passable, it gave 4 of 5 reported outcomes (3 of them inferred with DFT's help), but not the only one that was blocked, Au at bilayer silica. For K on graphene it gave a binding 46% (0.46 eV) stronger, and a height just over 7% lower, than those on graphite, against marks of 25% and 7%. It met our marks on 6 bond lengths in graphene's holes (1.2% off on average; 4 are EXAFS fits of N-doped carbon powders) and on adatoms' sites and magnetism (5 of 6 right, but not Co's site).", "known_errors": "The search can miss a lower path or minimum. A second one, with other random starts and twice the effort, moved 5 of 58 random cases' barriers by over 0.1 eV: one down by 0.4 eV (53%), and four up by 8 to 14%. Another learned potential led DFT to a barrier over 0.1 eV lower in 2 of 27 (by 4 to 5%), and to such a deeper minimum in 1 of 28 (by 7% of its binding). Cells about twice as large moved 10 barriers by 0.05 eV on average (1.5% of their mean, but 45% of the smallest), and their binding energies by up to 7%, though the cases that depend most on the k-mesh weren't among them. In 4 cases VASP, on the same structures, differed by up to 0.02 eV in the barrier (at most 8%) and up to 0.13 eV in the binding energy (29% of that one).", "definitions": "A minimum counts if the guest has pulled none of the sheet's atoms from its place and lies within 3.9 Å of the defect's axis, or else only where no other was found. A landing is the lowest such one that an atom dropped from that side relaxed into, which can lie within the sheet, or at which the proposed paths stopped at over 0.5 Å from the middle on that side, if the way from there has the same top. A barrier is the path's top over that landing, so it leaves out the energy to get away again afterwards. The binding energy is the free atom's and the empty sheet's, less that of the deepest minimum that counts, which needn't lie on the path. A height is over the sheet's middle plane, as that lies about the atom. The solid metal is fcc Pt.", "empty_sheet": {"cell": "B35N33", "unstrained_lattice_constant_A": 2.499, "faces_are_alike": true, "widest_straight_channel_radius_to_the_nuclei_A": 2.35, "buckling_A": 0.0, "cell_moment_muB": {"r²SCAN+rVV10": 0.0, "HSE06+rVV10": 0.0, "rev-vdW-DF2": 0.0, "RPBE": 0.0}, "highest_filled_and_lowest_empty_level_from_the_upper_vacuum_eV": {"r²SCAN+rVV10": [-6.24, -2.05], "HSE06+rVV10": [-6.78, -1.82]}, "about": "This is the lowest form that was found from starts near the plain cut. One whose atoms have hopped to other sites could be lower.", "largest_move_as_the_opening_relaxed_A": 0.27}, "free_atom_moment_muB": {"r²SCAN+rVV10": 2.0, "HSE06+rVV10": 2.0, "rev-vdW-DF2": 2.0, "RPBE": 2.0}, "outcome": "From above the atom relaxes as far as it does from below, so no barrier was found on the way in. What holds it back is the depth of its minimum. In r²SCAN+rVV10 the opening holds the atom 4.6 eV more tightly than the perfect sheet does, so getting away costs more than passing.", "energies": {"barrier_from_above_eV": {"r²SCAN+rVV10": 0.0}, "binding_energy_eV": {"r²SCAN+rVV10": 6.31, "HSE06+rVV10": 6.05, "rev-vdW-DF2": 5.96, "RPBE": 4.9}, "deepest_minimum_over_the_solid_metal_eV": {"r²SCAN+rVV10": -0.2}, "deepest_minimum_over_an_adatom_on_the_perfect_sheet_eV": {"r²SCAN+rVV10": -4.61, "HSE06+rVV10": -4.49, "rev-vdW-DF2": -4.18, "RPBE": -3.87}}, "agreement": {"binding_energy": "The 4 functionals span 1.41 eV (22% of r²SCAN+rVV10's value), and agree on the sign."}, "landing_from_above": {"height_A": 0.0, "nearest_neighbours_A": {"B": [2.02, 2.04]}, "guest_hirshfeld_moment_muB": 0.0, "guest_bader_charge_e": -0.62, "sheet_bonds_opened": ["B–B from 2.00 to 2.55 Å"], "largest_move_of_a_sheet_atom_A": 0.33, "cell_moment_muB": {"r²SCAN+rVV10": 0.0, "HSE06+rVV10": 0.0, "rev-vdW-DF2": 0.0, "RPBE": 0.0}, "highest_filled_and_lowest_empty_level_from_the_upper_vacuum_eV": {"r²SCAN+rVV10": [-5.15, -2.11], "HSE06+rVV10": [-5.67, -1.94]}}, "structures": {"about": "Cartesian positions in Å, from r²SCAN+rVV10, of the guest and of 24 of the sheet's atoms about its way.", "cell": [[14.996, 0.0, 0.0], [-7.498, 12.987, 0.0], [0.0, 0.0, 14.0]], "empty": ["B -1.00 2.13 0.00", "B -2.47 4.30 0.00", "N -1.22 3.57 0.00", "B 1.34 -1.93 0.00", "N 2.48 -2.84 0.00", "B 2.34 -0.19 0.00", "N 3.70 -0.73 0.00", "B 1.00 2.13 0.00", "N 2.26 1.31 0.00", "B 0.00 4.34 0.00", "N 1.22 3.57 0.00", "B 3.76 -2.17 0.00", "B 3.61 2.09 0.00", "B -4.96 -0.01 0.00", "N -3.70 -0.73 0.00", "B -2.49 -4.29 0.00", "B -3.76 -2.17 0.00", "N -2.48 -2.84 0.00", "B -2.34 -0.19 0.00", "B -3.61 2.09 0.00", "N -2.26 1.31 0.00", "B 0.00 -4.17 0.00", "B -1.34 -1.93 0.00", "N 0.00 -2.61 0.00"], "landing_from_above": ["Pt -0.43 -0.18 0.01", "B -1.20 2.14 0.00", "B -2.50 4.33 0.00", "N -1.24 3.59 0.00", "B 1.31 -2.08 0.00", "N 2.51 -2.88 -0.01", "B 2.37 -0.15 0.00", "N 3.70 -0.74 0.00", "B 1.08 2.08 0.00", "N 2.34 1.33 0.00", "B -0.01 4.33 0.00", "N 1.20 3.54 0.01", "B 3.77 -2.18 -0.01", "B 3.65 2.10 0.00", "B -4.96 0.02 0.00", "N -3.68 -0.67 0.01", "B -2.46 -4.29 0.01", "B -3.68 -2.12 0.01", "N -2.42 -2.83 0.01", "B -2.43 0.09 0.01", "B -3.77 2.21 0.00", "N -2.51 1.53 0.00", "B 0.04 -4.33 0.00", "B -1.13 -2.10 0.01", "N 0.08 -2.88 0.00"]}, "run_times": ["relaxation with r²SCAN+rVV10 in our DFT code (2 atoms): 4 s on 8 vCPUs (AMD EPYC).", "starting structures, relaxed by the learned potential PET-MAD-S 1.6 (68 atoms): 52 s on 4 vCPUs (AMD EPYC).", "r²SCAN+rVV10 relaxations in our DFT code, with searches for lower electronic states, 22 runs (68 to 69 atoms): 28 to 557 s each on 16 vCPUs (AMD EPYC, Intel Xeon).", "a search for resting places and paths, by the learned potential PET-MAD-S 1.6 (69 atoms): 156 s on 8 vCPUs (AMD EPYC).", "single points in our DFT code, with searches for lower electronic states, by r²SCAN+rVV10, rev-vdW-DF2, RPBE, 3 runs (1 to 69 atoms): 55 to 229 s each on 16 vCPUs (AMD EPYC).", "HSE06+rVV10 single point in our DFT code, started from r²SCAN+rVV10's, with searches for lower electronic states, 3 runs (1 to 69 atoms): 19 to 45 s each on one H200.", "r²SCAN+rVV10 relaxation of the solid metal in our DFT code (1 atoms): 10 s on 8 vCPUs (AMD EPYC)."]}